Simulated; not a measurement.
{"formula": "HfZr2Co", "space_group": "Cmcm", "property": "magnetic ground state among collinear orders", "method": {"name": "r²SCAN", "program": "dft", "known_error": "On metals of V to Ni other than oxides and halides in our tests, it told rightly whether a magnet has a net moment or is an antiferromagnet in 82 of 96, made strong magnets' net moments 14% too large on average, and gave moments to 13 of 22 that have no magnetic order. Its competing phases and elements may have used any of our builds. Put on one zero, their energies agreed within 0.13 meV per atom in nine of ten, but about one magnetic run in fifty ended in another state."}, "notes": ["The moments are spins alone, and a site's is that within a sphere whose radius is about 0.4 of its atom's shortest bond.", "The values with spin–orbit coupling rest on a further run, with no atom moved and the spins started along c. All the others leave it out.", "r²SCAN puts the magnetic metals Cr, Fe and Co too low in energy beside many of their compounds, so one that has been made can seem unstable, most of all where that element is among its competing phases.", "Plain r²SCAN's moments in the antiferromagnetic metals that we tested were about right where the measured ones are large, but 1 to 2 μB too high where those are about 2 μB or less. Plain r²SCAN also gives moments, small or large, to many metals that have no magnetic order."], "caution": "Some of these results are doubtful; see the notes after them.", "structure": {"cell": {"a": 3.18, "b": 10.717, "c": 9.222}, "sites": [["Hf", "4c", 0, 0.0826, 0.25], ["Zr", "8f", 0, 0.368, 0.0554], ["Co", "4c", 0, 0.7737, 0.25]], "relaxed_in": "r²SCAN", "starting_structure": "a calculated one from the Alexandria database"}, "values": {"magnetic_order": "antiferromagnetic", "kind_of_order_is_decided_in_this_method": true, "net_moment_μB_per_formula_unit": 0.0, "site_moments_μB": {"Co": [0.88, -0.88]}, "with_spin_orbit": {"sizes_of_spin_moments_μB": {"Co": 0.88}}, "without_it_on_the_same_k_points": {"sizes_of_spin_moments_μB": {"Co": 0.88}}, "list_of_orders": [{"order": "the ground state's order (spins opposed in none of the Co–Co pairs at 4.89 Å and all at 5.60 Å)", "energy_meV_per_magnetic_atom": -24}, {"order": "parallel spins", "energy_meV_per_magnetic_atom": 0}, {"order": "spins opposed in half of the Co–Co pairs at 4.89 Å and all at 5.60 Å (0.7 μB on Co)", "energy_meV_per_magnetic_atom": 6.1}, {"order": "spins opposed in half of the Co–Co pairs at 4.89 Å and none at 5.60 Å (0.6 μB on Co)", "energy_meV_per_magnetic_atom": 17.0}]}, "ground_state": {"method": "r²SCAN", "program": "dft", "energy_above_hull_meV_per_atom": 61}, "notes_on_the_results": {"notes": ["By their coarse meshes of k-points, the list's energies can be several meV off.", "Spins are parallel out to 4.90 Å, and opposed in all of the Co–Co pairs at 5.59 Å and in none at 6.36 Å. The spins form alternating (010) layers, 5.4 Å apart.", "This is the lowest state found from 12 collinear starts. The list's distances and energies, per Co, are from rougher runs with fewer k-points, on the structure relaxed from parallel spins. With the two compared states relaxed and with the full k-points, this state lies 26 meV per Co below parallel spins. The list leaves out further states, from +21 up."]}}